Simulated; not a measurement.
{"formula": "BaSr2Al5", "space_group": "P6_3/mmc", "property": "orbital make-up of the electronic states", "method": {"name": "r²SCAN, with Löwdin's projections of the states", "program": "our DFT code", "known_error": "In our tests on 61 crystals, our DFT code and VASP agreed within 0.05 eV on a centre and 1 point on a share nine times in ten, but another choice of orbitals often changes a share by 10 to 60% of itself, and typically moves a centre by 0.1 eV, or by 0.3 for an early metal's d and 0.7 for a metal's p."}, "notes": ["Our DFT code projects the states on free atoms' orbitals, made orthogonal by Löwdin's method, and our own script averages over energy, so counts and shares are approximate.", "A shell's centre is the mean energy of the middle 80% of its filled states, over all its element's atoms, and its marks are the means around their 10% and 90% points. Its count includes its share of the bonds, so a formally empty shell has one too.", "Energies are from the Fermi level, and states are counted down to −17 eV. A shell may have gaps between its marks, so its centre is a mean and needn't be a level. Weight in a distant band can pull a mark far out, and the centre too.", "Densities of states are of both spins, and are converged to about 5%, except beside narrow peaks and in dips. Those at the Fermi level are averaged over about 0.1 eV, so beside a steep edge they take in its tail.", "The rest of the states lies in shells that aren't named, such as most elements' outer s, or in no orbital, as between the atoms. Most metals' empty p shells aren't projected on, so their neighbours' counts and shares take in part of that weight.", "The empty d shells of Ba and Sr are projected on for the shares, and not for the counts.", "The d shells of Ba and Sr are wide enough to take in part of the neighbours' states, so their weight at the Fermi level can be too high.", "These states are calculated without spin–orbit coupling, which would split Ba 5p."], "values": {"filled_shells": {"Ba 5p": {"electrons_per_atom": 5.9, "centre_eV": -14.32, "lower_mark_eV": -14.4, "upper_mark_eV": -14.3}, "Al 3p": {"electrons_per_atom": 2.6, "centre_eV": -2.23, "lower_mark_eV": -6.0, "upper_mark_eV": -0.5}}, "states_at_the_fermi_level_per_eV_per_atom": 0.39, "mean_states_per_eV_per_atom_in_ranges_from_the_fermi_level": {"−1.5 to 0 eV": 0.56, "−0.3 to 0 eV": 0.42, "0 to 0.3 eV": 0.35, "0 to 1.5 eV": 0.44}, "shares_at_the_fermi_level_percent": {"Al 3p": 50, "Sr 4d": 30, "Ba 5d": 9, "the rest": 11}, "states_at_the_fermi_level_per_eV_per_atom_of_its_element": {"Ba 5d": 0.28, "Sr 4d": 0.46, "Al 3p": 0.31}}, "structure": {"cell": {"a": 5.884, "c": 14.542}, "sites": [["Ba", "2a", 0, 0, 0], ["Sr", "4f", "1/3", "2/3", 0.1267], ["Al", "4f", "1/3", "2/3", 0.6081], ["Al", "6h", 0.8398, 0.6796, 0.25]], "relaxed_in": "r²SCAN", "starting_structure": "a calculated one, made by putting other elements into a structure from the Materials Project or the Crystallography Open Database and relaxing it with the learned potential PET-OMat"}, "ground_state": {"method": "r²SCAN", "program": "our DFT code", "energy_above_hull_meV_per_atom": 0, "magnetic_order": "none"}, "notes_on_the_results": {"notes": ["Within 1.5 eV of the Fermi level the density of states, per eV and atom and averaged over about 0.1 eV, is highest (0.74) at −1.30 eV. It stays above half of that from −2.43 to +0.08 eV, which reaches beyond those 1.5 eV. Within 1.5 eV of the Fermi level it is lowest (0.31) at +1.25 eV."]}, "run_times": {"this_property": ["Our DFT code, r²SCAN single point with density of states, 2 runs (16 atoms, 147 k-points, 845-point k-mesh for the density of states): 20 to 22 s each on 16 vCPUs (AMD EPYC).", "Of these, the runs added for the analysis of the shells (methods run: r²SCAN) used 5.3 vCPU-minutes.", "Of these, the runs added for the analysis of the Fermi level (methods run: r²SCAN) used 5.9 vCPU-minutes.", "A calculation may also rest on runs that weren't added for it."]}}